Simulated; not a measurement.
{"formula": "ScAlN2", "space_group": "Pmc2_1", "property": "infrared spectrum", "method": {"name": "r²SCAN, from the harmonic vibrations at Γ and the Born charges", "program": "dft", "known_error": "In our tests of r²SCAN on 200 measured infrared and Raman lines of 41 crystals, half of the frequencies were within 1.6% and nine in ten within 7%, soft ones worst, but no intensity was compared with a measurement."}, "notes": ["By symmetry, the optical modes are 4A2, seen in Raman spectra alone; and 7A1 + 3B1 + 7B2, seen in both Raman and infrared spectra.", "The lines are at their harmonic, transverse frequencies. Stability away from Γ wasn't calculated. Intensities are areas, averaged over directions and for a mole of the formula as it's written. A relative one has the largest as 100, and is null where symmetry forbids the line. Brackets give the direction of the field that is absorbed. Only the main shares of the kinetic energy are given. A line with no motion named may still stretch bonds.", "The remaining notes are on the crystal's structure and ground state.", "The gap in r²SCAN is typically 20 to 30% too narrow, by our tests."], "caution": "Some of these results are doubtful; see the notes after them.", "structure": {"cell": {"a": 3.323, "b": 5.904, "c": 4.952}, "sites": [["Sc", "2a", 0, 0.1755, 0], ["Al", "2b", 0.5, 0.3403, 0.4814], ["N", "2a", 0, 0.1831, 0.5643], ["N", "2b", 0.5, 0.3594, 0.1015]], "relaxed_in": "r²SCAN", "starting_structure": "an ordered model of a disordered alloy, made by putting other elements into a structure from the Materials Project or the Crystallography Open Database and relaxing it with the learned potential PET-OMat"}, "values": {"infrared_active_lines": 17, "strongest_line_cm-1": 596, "its_intensity_km_per_mol": 1117, "total_intensity_km_per_mol": 5027, "highest_polar_longitudinal_frequency_cm-1": 862, "lines": [{"frequency_cm-1": 153, "symmetry": "A2", "relative_intensity": null, "raman_active": true, "kinetic_energy": "Sc 61%, N 25%"}, {"frequency_cm-1": 232, "symmetry": "A1 (∥ c)", "relative_intensity": 0, "raman_active": true, "kinetic_energy": "Sc 56%, Al 23%, N 21%"}, {"frequency_cm-1": 247, "symmetry": "A2", "relative_intensity": null, "raman_active": true, "kinetic_energy": "Al 57%, N 24%, Sc 18%"}, {"frequency_cm-1": 250, "symmetry": "B2 (∥ b)", "relative_intensity": 0, "raman_active": true, "kinetic_energy": "Sc 77%, Al 16%"}, {"frequency_cm-1": 307, "symmetry": "A1 (∥ c)", "relative_intensity": 34, "raman_active": true, "kinetic_energy": "Sc 53%, Al 25%, N 21%"}, {"frequency_cm-1": 311, "symmetry": "B1 (∥ a)", "relative_intensity": 0, "raman_active": true, "kinetic_energy": "Al 47%, Sc 38%, N 15%"}, {"frequency_cm-1": 373, "symmetry": "B2 (∥ b)", "relative_intensity": 0, "raman_active": true, "kinetic_energy": "N 42%, Al 35%, Sc 23%"}, {"frequency_cm-1": 439, "symmetry": "B2 (∥ b)", "relative_intensity": 4, "raman_active": true, "kinetic_energy": "Sc 42%, Al 35%, N 23%"}, {"frequency_cm-1": 441, "symmetry": "A1 (∥ c)", "relative_intensity": 0, "raman_active": true, "kinetic_energy": "Al 44%, Sc 38%, N 18%"}, {"frequency_cm-1": 465, "symmetry": "A1 (∥ c)", "relative_intensity": 73, "raman_active": true, "kinetic_energy": "N 73%, Al 26%"}, {"frequency_cm-1": 517, "symmetry": "B2 (∥ b)", "relative_intensity": 5, "raman_active": true, "kinetic_energy": "Al 50%, N 46%"}, {"frequency_cm-1": 533, "symmetry": "A2", "relative_intensity": null, "raman_active": true, "kinetic_energy": "N 70%, Al 27%", "motion": "stretches Al–N"}, {"frequency_cm-1": 553, "symmetry": "A1 (∥ c)", "relative_intensity": 35, "raman_active": true, "kinetic_energy": "N 69%, Al 30%", "motion": "stretches Al–N"}, {"frequency_cm-1": 553, "symmetry": "B1 (∥ a)", "relative_intensity": 48, "raman_active": true, "kinetic_energy": "N 76%, Al 24%", "motion": "stretches Al–N"}, {"frequency_cm-1": 576, "symmetry": "B2 (∥ b)", "relative_intensity": 90, "raman_active": true, "kinetic_energy": "N 79%", "motion": "stretches Al–N"}, {"frequency_cm-1": 581, "symmetry": "A2", "relative_intensity": null, "raman_active": true, "kinetic_energy": "N 81%, Sc 17%"}, {"frequency_cm-1": 596, "symmetry": "B1 (∥ a)", "relative_intensity": 100, "raman_active": true, "kinetic_energy": "N 81%, Sc 17%"}, {"frequency_cm-1": 637, "symmetry": "A1 (∥ c)", "relative_intensity": 13, "raman_active": true, "kinetic_energy": "N 80%, Al 19%", "motion": "stretches Al–N"}, {"frequency_cm-1": 669, "symmetry": "B2 (∥ b)", "relative_intensity": 9, "raman_active": true, "kinetic_energy": "N 93%", "motion": "stretches Al–N"}, {"frequency_cm-1": 731, "symmetry": "A1 (∥ c)", "relative_intensity": 3, "raman_active": true, "kinetic_energy": "N 91%", "motion": "stretches Al–N"}, {"frequency_cm-1": 737, "symmetry": "B2 (∥ b)", "relative_intensity": 36, "raman_active": true, "kinetic_energy": "N 83%, Al 17%", "motion": "stretches Al–N"}]}, "ground_state": {"method": "r²SCAN", "program": "dft", "energy_above_hull_meV_per_atom": 197, "magnetic_order": "none"}, "notes_on_the_results": {"notes": ["The second strongest line, at 576 cm⁻¹, is 90% as strong as the strongest, so a small error could make them change places.", "The Born charges, as means over directions and each element's atoms, are 3.09 for Sc, 2.74 for Al and −2.92 for N.", "The remaining notes are on the crystal's structure and ground state.", "Another structure of this formula, one from the Materials Project in space group Pna2_1, lies 20 meV per atom below the crystal."]}, "run_times": {"this_property": ["r²SCAN DFPT Γ-point phonons, permittivity and Born charges with their ground state (8 atoms, 90 k-points, further k-points of its own for the field's response): 10 s on 16 vCPUs (AMD EPYC)."]}}